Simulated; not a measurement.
{"formula": "KAgF3", "space_group": "Pnma", "property": "band gap", "method": {"name": "HSE06, without phonons or spin–orbit coupling", "program": "dft", "known_error": "We have no test on such magnets, and in our tests on 44 magnetic insulators of 3d metals HSE06 missed the measured gap by 0.7 eV on average."}, "notes": ["Coordinates of k are in the reciprocal axes of the conventional cell.", "The remaining notes are on the crystal's structure and ground state.", "r²SCAN can choose the wrong magnetic order, or give one to a crystal that really has none."], "caution": "The crystal's structure or ground state is in some doubt; see the notes after the results.", "values": {"band_gap_eV": 2.02, "gap_type": "indirect, but nearly direct", "valence_top_at": "Γ", "conduction_bottom_at": "zone-boundary point k = (0, 0.5, 0)", "least_direct_gap_eV": 2.04, "least_direct_gap_at": "zone-boundary point k = (0, 0.5, 0)", "sizes_of_the_largest_moments_within_atomic_spheres_μB": {"Ag": 0.59, "F": 0.1}}, "measured": ["Measured: ordered moment 0.47 μB (orthorhombic distorted perovskite, for Ag, 2 K, powder neutron diffraction).", "Measured: ordered moment 0.47 μB (for Ag, give or take 0.15, at 2 K, by neutron diffraction, on a powder)."], "structure": {"cell": {"a": 6.212, "b": 8.339, "c": 6.179}, "sites": [["K", "4c", 0.0402, 0.25, 0.4916], ["Ag", "4a", 0, 0, 0], ["F", "4c", 0.4783, 0.25, 0.5699], ["F", "8d", 0.2292, 0.5385, 0.6917]], "relaxed_in": "r²SCAN", "starting_structure": "a calculated one from the Materials Project"}, "ground_state": {"method": "r²SCAN", "program": "dft", "energy_above_hull_meV_per_atom": 0, "band_gap_eV": 0.26, "magnetic_order": "antiferromagnetic"}, "notes_on_the_results": {"notes": ["The remaining notes are on the crystal's structure and ground state.", "Against the structure on which the magnetic orders were first compared, the lowest one's relaxation strains the crystal by up to 2.6% and shifts atoms by up to 0.14 Å."]}, "run_times": {"this_property": ["HSE06 single point with band energies, 2 runs (20 atoms, 24 k-points, bands at 4 k-points, spin-polarised): 50 to 55 s each on 16 vCPUs (AMD EPYC)."]}}